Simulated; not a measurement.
{"step": "iPr-amd* → CH3CH(CH2)NC(CH3)NCH(CH3)CH3* + H*", "abbreviations": {"iPr-amd": "N,N'-diisopropylacetamidinate, C8H17N2"}, "face": "θ-CuAl₂(001)", "about": "Part of a network of reactions for the thermal atomic layer deposition of CuAl2 on itself. The slab was cut from the crystal at rev-vdW-DF2's lattice (a = 6.044, c = 4.870 Å), and is 7.1 Å thick, with its lowest 55% of atoms held and Al outermost. In rev-vdW-DF2 it had the lowest surface energy of 29 endings of 9 low-index faces that aren't polar, each in its smallest cell, at chemical potentials midway between those of the film's equilibria with its two neighbouring solids. In rev-vdW-DF2's tests of this slab with Cl, CO and an adatom, a finer k-mesh than the energies' moved an energy of adsorption by up to 0.07 eV (5.8%), a wider cell (where the site was the same) by 0.02 eV (1.8%), and more held layers by 0.10 eV (8.0%), where the percentages are of those energies' mean size. The film is taken to be this form of the crystal, though it may grow in another, or be amorphous.", "method": "Plane-wave PAW DFT in our DFT code. rev-vdW-DF2 made the structures and vibrations, from starts that learned potentials proposed, and r²SCAN+rVV10, optB88-vdW and RPBE are single points on those structures. optB88-vdW is close kin to rev-vdW-DF2, so their agreement shows little, and RPBE has no dispersion, so it binds large fragments too weakly. A star marks what is adsorbed. Each fragment is alone in its cell on a clean face, where a film that grows is crowded and rough. Energies are electronic, with no zero-point energy unless they say so. The slab is Al80Cu30, with its lowest 60 atoms held, in a cell of 1.83 nm² by 25 Å, with a dipole correction. Its k-mesh is 2×2 shifted for structures and 3×3 for energies, which are extrapolated from a Gaussian smearing of 0.2 eV. Each energy had a search for lower electronic states. rev-vdW-DF2's also tested for a magnet, and the other methods have spin only where it found one. Wavenumbers are with the slab held still, so by the reduced mass the stretch of a bond to one of its atoms is too low, by up to about half where that atom is much the lighter. Reactants and products are each at their lowest found, and apart, from runs that aren't among those timed here. Atoms count as bonded within 1.22 times the sum of their covalent radii plus 0.1 Å, and hollows of different stacking aren't told apart.", "search": "The learned potential PET-MAD began 18 scans and 40 guesses with the bonds half made, and refined the lowest, which it also tried at 24 other places. Another learned potential climbed from 32 copies of the lowest tops. DFT tried 3 of the lowest paths, and a lower one may exist. Moves between sites and conformers are taken to be faster than the step. One calculator jumped between all these structures, which is the likely cause of any warning on its trajectory's energy.", "known_errors": ["Against 15 barriers of small molecules on Ru, Rh, Ir and NiAl, derived from measurements (three are those of functionals that match molecular beams, one of them RPBE), the mean absolute error was 0.41 eV (46% of the mean size) in rev-vdW-DF2, 0.50 (55%) in r²SCAN+rVV10, 0.35 (39%) in optB88-vdW and 0.16 (18%) in RPBE. On average rev-vdW-DF2 put the 7 from the gas 0.56 eV (77%) too low, the 5 splittings on the surface 0.29 eV (31%) too low and the 3 recombinations 0.28 eV (22%) too high. In rev-vdW-DF2, 29 differences between them of over 0.2 eV (0.87 on average) were 58% off, and 86% had the right sign. So rev-vdW-DF2 missed our pass mark (0.2 eV and 25%, with differences under 50% off and 85% right in sign). RPBE met it. Trends between faces are barely tested. No measured case had a halogen, a precursor or a large ligand, or was on Mo or a silicide.", "A random 162 steps were searched again on PET-MAD alone, about three times as hard and from another seed. In rev-vdW-DF2 its top was over 0.1 eV lower (about 14% of a typical barrier) in 24, and that much higher in 11. Only 10 of the lower ones were converged saddles that lead to the products, and those were at most 0.5 eV lower.", "As a test of the program alone, VASP made r²SCAN+rVV10 single points on the same structures for 1099 steps of smaller fragments without spin. Its barriers differed from our DFT code's by a mean 0.004 eV (0.6% of their mean size), and by at most 0.03."], "outcome": "The top is a saddle that was converged on DFT's forces, with a negative curvature along its mode. DFT relaxations from its two sides gave the structures before and after it. Those could stop at 0.05 eV/Å, so either may be a shelf and no true minimum.", "top_above_the_reactants_eV": {"rev-vdW-DF2": 1.39, "r²SCAN+rVV10": 1.4, "optB88-vdW": 1.44, "RPBE": 1.53, "range": "0.14 eV, 10% of their mean size (0.05 eV without RPBE)"}, "reaction_energy_eV": {"rev-vdW-DF2": 0.22, "r²SCAN+rVV10": 0.3, "optB88-vdW": 0.13, "RPBE": 0.27, "range": "0.17 eV, 74% of their mean size (0.17 eV without RPBE)", "signs": "agree"}, "rates": {"about": "By transition-state theory, at kT/h over the highest in free energy of the top and the two sides, with no tunnelling, diffusion or count of equivalent paths. Where two fragments meet, a constant is per site, and is to be multiplied by both coverages. The adsorbate's atoms vibrate harmonically on a rigid slab, with imaginary modes and those under 50 cm⁻¹ raised to that, which understates the entropy of what is loosely bound.", "°C": [200, 300, 400], "forward": {"rev-vdW-DF2_zero_point_change_to_the_top_eV": -0.19, "rev-vdW-DF2_prefactor_over_the_top_at_300_°C_per_s": "1.2e+12", "log10_rate_constant_per_s": {"rev-vdW-DF2": [-0.7, 1.6, 3.2], "r²SCAN+rVV10": [-0.8, 1.5, 3.1], "optB88-vdW": [-1.3, 1.1, 2.8], "RPBE": [-2.2, 0.3, 2.1], "range": [1.5, 1.3, 1.1], "range_without_RPBE": [0.6, 0.5, 0.4]}}, "backward": {"rev-vdW-DF2_zero_point_change_to_the_top_eV": -0.04, "rev-vdW-DF2_prefactor_over_the_top_at_300_°C_per_s": "6.1e+12", "log10_rate_constant_per_s": {"rev-vdW-DF2": [0.7, 2.8, 4.3], "r²SCAN+rVV10": [1.4, 3.4, 4.8], "optB88-vdW": [-0.8, 1.6, 3.3], "RPBE": [-0.3, 2.0, 3.6], "range": [2.2, 1.8, 1.5], "range_without_RPBE": [2.2, 1.8, 1.5]}}}, "in_rev-vdW-DF2": {"apart": {"iPr-amd*": "N to 1 Al (×2)", "CH3CH(CH2)NC(CH3)NCH(CH3)CH3*": "C to 1 Al; N to 1 Al (×2)", "H*": "H to 1 Al"}, "along_the_path": {"before": {"eV_against_the_top_on_the_structures_mesh": -1.32, "parting_C24–H25_Å": 1.1, "bonded": "N to 1 Al (×2)"}, "top": {"eV_against_the_top_on_the_structures_mesh": 0.0, "parting_C24–H25_Å": 1.56, "bonded": "N to 1 Al (×2); C to 1 Al; H to 2 Al"}, "after": {"eV_against_the_top_on_the_structures_mesh": -1.06, "parting_C24–H25_Å": 2.86, "bonded": "N to 1 Al (×2); C to 1 Al; H to 2 Al"}}, "at_the_top": {"bonds_to_the_slab_Å": {"N6–Al(s)": [1.96], "N17–Al(s)": [1.95], "C24–Al(s)": [2.28], "H25–Al(s)": [1.96, 1.99]}, "own_bonds_Å": {"C1–C5": 1.51, "C5–N6": 1.34, "N6–C7": 1.49, "C7–C9": 1.53, "C7–C13": 1.53, "C5–N17": 1.35, "N17–C18": 1.5, "C18–C20": 1.53, "C18–C24": 1.55}, "bader_charge_e": -1.97, "bader_charges_e": {"C1": 0.02, "C5": 1.0, "N6": -1.34, "C7": 0.32, "C9": 0.02, "C13": 0.02, "N17": -1.33, "C18": 0.34, "C20": 0.01, "C24": -0.43}, "work_function_eV": {"clean": 4.06, "with_it": 3.34}, "largest_move_of_a_slab_atom_Å": 0.5, "wavenumbers_cm-1": "1238i 42 57 89 94 110 145 154 157 176 187 195 214 237 272 310 328 336 398 413 429 457 506 540 583 589 686 779 826 833 859 899 899 928 949 978 1004 1006 1027 1074 1093 1112 1121 1155 1174 1219 1294 1306 1310 1333 1347 1348 1357 1368 1369 1390 1419 1425 1428 1433 1439 1448 1452 1465 1488 2850 2887 2932 2933 2937 2952 2962 2994 2995 2996 3001 3011 3014 3018 3027 3147", "structure_Å": "C1 0.00 0.00 4.40; H2 0.50 -0.87 4.83; H3 -1.00 0.06 4.84; H4 0.56 0.90 4.71; C5 -0.07 -0.07 2.89; N6 0.63 -1.01 2.23; C7 1.53 -1.99 2.90; H8 1.98 -2.53 2.05; C9 0.81 -3.08 3.70; H10 0.41 -2.74 4.67; H11 1.52 -3.90 3.91; H12 -0.02 -3.49 3.11; C13 2.74 -1.36 3.62; H14 2.50 -0.92 4.60; H15 3.50 -2.13 3.78; H16 3.18 -0.57 2.99; N17 -0.80 0.86 2.24; C18 -1.58 1.84 3.06; H19 -1.02 2.04 3.99; C20 -2.96 1.29 3.44; H21 -2.89 0.30 3.91; H22 -3.45 1.98 4.15; H23 -3.61 1.19 2.56; C24 -1.69 3.21 2.35; H25 -2.36 2.47 1.15; H26 -2.46 3.82 2.86; H27 -0.72 3.72 2.42; Al(s) 0.85 -1.09 0.28; Al(s) -1.08 1.03 0.32; Al(s) -1.75 4.13 0.27; Al(s) -3.69 1.89 -0.17"}}, "notes": ["Whatever has over nine atoms other than H is in a wider cell than the rest. Each energy is taken against its own cell's clean slab."], "run_times": ["a search for a fragment's poses with the learned potential PET-MAD (137 atoms): 1,152 s on 16 vCPUs (AMD EPYC).", "a search for a step's saddles with the learned potential PET-MAD (137 atoms): 1,147 s on 16 vCPUs (Intel Xeon).", "rev-vdW-DF2 search for a saddle and its ends in our DFT code, with the learned potential PET-MAD choosing the steps (137 atoms): 2,665 s on 16 vCPUs (AMD EPYC).", "rev-vdW-DF2 relaxation of a slab in our DFT code (110 atoms): 31 s on 16 vCPUs (AMD EPYC).", "rev-vdW-DF2 single point on a slab in our DFT code, with a search for lower electronic states, 3 runs (110 to 137 atoms): 31 to 348 s each on 16 vCPUs (AMD EPYC, Intel Xeon).", "r²SCAN+rVV10 single point on a slab in our DFT code, with a search for lower electronic states, 2 runs (110 to 137 atoms): 165 to 236 s each on 16 vCPUs (AMD EPYC).", "optB88-vdW single point on a slab in our DFT code, with a search for lower electronic states, 2 runs (110 to 137 atoms): 66 to 164 s each on 16 vCPUs (AMD EPYC, Intel Xeon).", "RPBE single point on a slab in our DFT code, with a search for lower electronic states, 2 runs (110 to 137 atoms): 41 to 74 s each on 16 vCPUs (AMD EPYC).", "searches for saddles and their ends with a learned potential, and not DFT (137 atoms): 13 s on one shared H100.", "rev-vdW-DF2 force constants of an adsorbate by finite differences in our DFT code, 5 runs (137 atoms): 981 to 1,436 s each on 16 vCPUs (Intel Xeon)."]}